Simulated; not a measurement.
{"formula": "CrSbS2", "space_group": "Pc", "property": "plasma frequency and Fermi velocity", "method": {"name": "r²SCAN+rVV10", "program": "The DFT code and BoltzTraP2 26.3.1", "known_error": "In our tests on 28 metals, its plasma frequencies missed the measured ones by 13% in the median and were mostly too high, most of all in the magnets Fe and FeSn, at 1.7 and 2.6 times the measured."}, "notes": ["BoltzTraP2 interpolated the bands from 11382 irreducible k-points. The sums over the Fermi surface are at 300 K, without spin–orbit coupling. The plasma frequency is Drude's, unscreened. All electrons are taken to have one mean free path λ, which isn't calculated. Correlations that make electrons heavier are left out.", "These are the figures of the magnetic order that is given, and can change much with that order.", "The remaining notes are on the crystal's structure and ground state.", "Without a U, r²SCAN+rVV10 can turn an insulating sulfide or selenide with moments into a metal, as r²SCAN did GaV₄S₈ in our tests, though most such metals had no gap in HSE06 either.", "r²SCAN+rVV10 can give a metal moments that are too large, or that the real one lacks, and can choose the wrong order."], "caution": "The crystal's structure or ground state is in some doubt; see the notes after the results.", "values": {"plasma_frequency_eV": 4.28, "rms_fermi_velocity_1e5_m_per_s": 10.2, "resistivity_times_mean_free_path_1e-16_ohm_m2": 28.9, "lowest_plasma_frequency_eV": 0.73, "highest_plasma_frequency_eV": 5.44, "resistivity_times_mean_free_path_along_best_axis_1e-16_ohm_m2": 19.4, "resistivity_times_mean_free_path_along_worst_axis_1e-16_ohm_m2": 729}, "structure": {"cell": {"a": 7.951, "b": 3.349, "c": 6.096, "beta": 96.03}, "sites": [["Cr", "2a", 0, 0.2409, 0], ["Sb", "2a", 0.4933, 0.4337, 0.7449], ["S", "2a", 0.1681, 0.2677, 0.6961], ["S", "2a", 0.8335, 0.267, 0.3037]], "relaxed_in": "r²SCAN+rVV10", "starting_structure": "a calculated one from the Alexandria database"}, "ground_state": {"method": "r²SCAN+rVV10", "program": "dft", "energy_above_hull_meV_per_atom": 40, "magnetic_order": "antiferromagnetic"}, "notes_on_the_results": {"notes": ["The plasma frequency is 5.44 eV along c, 4.98 along b and 0.73 normal to the bc plane, with a root mean square of 4.28. On their own k-mesh, these sums have 0.14 states per eV and atom at the Fermi level.", "The resistivity times λ is 19.4 × 10⁻¹⁶ Ω m² along b, 19.7 along c and 729 normal to the bc plane, with a harmonic mean of 28.9.", "The remaining notes are on the crystal's structure and ground state.", "The crystal's relaxation began in space group P3m1 with 4 atoms in the primitive cell, and didn't keep that symmetry.", "The pattern of the opposed spins is in doubt, since the order that was lowest in rougher runs seems to lack a change of structure by which the ground state gained.", "Against the structure on which the magnetic orders were first compared, the lowest one's relaxation strains the crystal by up to 6.3% and shifts atoms by up to 2.40 Å."]}, "run_times": {"this_property": ["r²SCAN+rVV10 single point with band energies, 35 runs (16 atoms, 1,000 k-points, spin-polarised): from 75 s (bands at 201 k-points) to 11 min (bands at 632 k-points) on 16 vCPUs, summing to 1.7 h.", "BoltzTraP2, band interpolation and Boltzmann transport, 4 runs (16 atoms, 8 bands): from 6 s (72 irreducible k-points) to 12 s (1,400 irreducible k-points) on 4 vCPUs (AMD EPYC), summing to 34 s.", "BoltzTraP2, band interpolation and Boltzmann transport, 2 runs (16 atoms, 8 bands): 31 s (3,839 irreducible k-points) and 6.8 min (11,382 irreducible k-points) on 32 vCPUs.", "Together these used 31 vCPU-hours."]}}